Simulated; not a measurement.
{"series": "ScCl* → Sc* + Cl* on Al₃Sc(111)", "what_changes": "the layer that covers the face", "about": "These values are gathered from the members' own records, and the series may have further members that aren't given here. A pair of members is compared in the methods that have both. The methods disagree on it if two put it in opposite orders, each by more than any stated margin, and it's otherwise too close to tell if one is within that margin. Signs are counted likewise. A percentage is null where the mean size is within the margin. Agreement between methods doesn't show that they're right.", "quantities": [{"quantity": "the top above the reactants, in eV", "methods_and_checks": ["Plane-wave PAW DFT. rev-vdW-DF2 made the structures and vibrations, from starts that learned potentials proposed, and r²SCAN+rVV10, optB88-vdW and RPBE are single points on those structures. optB88-vdW is close kin to rev-vdW-DF2, so their agreement shows little. RPBE has no dispersion, so it binds large fragments too weakly, to the slab and to each other. A star marks what is adsorbed. Energies are electronic, with no zero-point energy unless they say so. PET-MAD ran with D3 dispersion. A covered cell keeps its whole layer, and no barrier to getting through that is counted. Against 15 barriers of small molecules on Ru, Rh, Ir and NiAl, derived from measurements (three are those of functionals that match molecular beams, one of them RPBE), the mean absolute error was 0.41 eV (46% of the mean size) in rev-vdW-DF2, 0.50 (55%) in r²SCAN+rVV10, 0.35 (39%) in optB88-vdW and 0.16 (18%) in RPBE. On average rev-vdW-DF2 put the 7 from the gas 0.56 eV (77%) too low, the 5 splittings on the surface 0.29 eV (31%) too low and the 3 recombinations 0.28 eV (22%) too high. In rev-vdW-DF2, 29 differences between them of over 0.2 eV (0.87 on average) were 58% off, and 86% had the right sign. So rev-vdW-DF2 missed our pass mark (0.2 eV and 25%, with differences under 50% off and 85% right in sign). RPBE met it. Trends between faces are barely tested. No measured case had a halogen, a precursor or a large ligand, or was on Mo or a silicide. That check is of clean faces. Among spectators only two values were checked, water's binding among O on Ru and CO's barrier to burning among O on Rh (with 0.44 of a layer, against the measured 0.5), and the mean absolute error was 0.18 eV (20% of the mean size) in rev-vdW-DF2, 0.33 (37%) in r²SCAN+rVV10, 0.18 (21%) in optB88-vdW and 0.27 (30%) in RPBE. These are too few for a pass."], "members": [{"member": "none", "rev-vdW-DF2": 0.98, "r²SCAN+rVV10": 1.1, "optB88-vdW": 1.01, "RPBE": 1.06}, {"member": "N*, 14 in the cell, or 12.1 a nm²", "note": "Its own record lists doubts. ", "r²SCAN+rVV10": 1.37, "optB88-vdW": 1.38, "RPBE": 1.7}, {"member": "Al*, 16 in the cell, or 13.8 a nm²", "rev-vdW-DF2": 1.3, "r²SCAN+rVV10": 1.48, "optB88-vdW": 1.3, "RPBE": 1.6}]}]}